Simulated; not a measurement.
{"formula": "PuSbCl6", "space_group": "R-3", "property": "refractive index and optical absorption", "method": {"name": "r²SCAN+rVV10 by independent particles, moved to HSE06's gap, without excitons, local fields, phonons or spin–orbit coupling", "program": "dft", "known_error": "We have no test on magnets, and in our tests on 54 other crystals with direct gaps over 1.2 eV, it missed the refractive index measured below the gap by 3% on average."}, "notes": ["Spin–orbit coupling, which is left out, splits a partly filled f shell, and may change the gap and this spectrum markedly.", "The onsets share the error of HSE06's gap. We have no test on such magnets, and in our tests on four magnetic dioxides of actinides HSE06 missed the measured gap by 0.3 eV on average.", "Coordinates of k are in the reciprocal axes of the conventional cell.", "The remaining notes are on the crystal's structure and ground state.", "A partly filled 5f shell has several states in r²SCAN, and a calculation can end in one that is up to 0.1 eV per atom above the lowest, with another gap and another ranking of the magnetic orders.", "r²SCAN puts the filled 5f levels of plutonium too high and the empty ones too low, so the real gap may be much wider than r²SCAN's, as it was by 1.5 to 2 eV in our tests of three dioxides.", "With spin–orbit coupling a gap in r²SCAN+rVV10 is usually too narrow, so it needn't be nearer the real one than the gap without.", "r²SCAN+rVV10 can choose the wrong magnetic order, or give one to a crystal that really has none."], "caution": "Some of these results are doubtful; see the notes after them.", "values": {"refractive_index_at_long_wavelengths": 1.95, "electronic_permittivity": 3.82, "refractive_index_at_589_nm": 2.01, "refractive_index_at_589_nm_by_polarisation": {"across c": 2.0, "along c": 2.02}, "birefringence_at_long_wavelengths": 0.017, "birefringence_at_589_nm": 0.022, "abbe_number": 25, "onset_of_direct_absorption_at_1_per_μm_eV": 3.47, "onset_above_band_gap_eV": 0.53, "onset_of_direct_absorption_at_10_per_μm_eV": 4.72, "direct_absorption_at_589_nm_per_μm": 0, "efficiency_of_an_ideal_solar_cell_0.5_μm_thick_by_direct_absorption_percent": 1.2}, "structure": {"cell": {"a": 6.509, "c": 18.473}, "sites": [["Pu", "3a", 0, 0, 0], ["Sb", "3b", 0, 0, 0.5], ["Cl", "18f", 0.0052, 0.3248, 0.2486]], "relaxed_in": "r²SCAN+rVV10", "starting_structure": "a calculated one from the Alexandria database"}, "ground_state": {"method": "r²SCAN+rVV10", "program": "dft", "energy_above_hull_meV_per_atom": 93, "magnetic_order": "ferromagnetic", "kind_of_order_is_decided_in_this_method": false}, "notes_on_the_results": {"notes": ["Every transition is moved up by 2.22 eV, which makes the least direct gap 3.22 eV, as in HSE06. The band gap in HSE06 is 2.94 eV, and without phonons nothing is absorbed between the two.", "The transition across r²SCAN+rVV10's least direct gap, at the zone-boundary point k = (0, 0.5, 1), is forbidden or nearly so: its Kane energy 2|p|²/m is under 0.01 eV. No transition at that point up to 3.0 eV higher has a mean Kane energy of 1 eV.", "The polarisations' onsets lie close together: their spread, from where one reaches 1 per μm to where all do, is 0.04 eV.", "Up to 10 eV, the mean ε₂, smoothed by 0.1 eV, has peaks of 0.29 at 3.6 eV, 1.8 at 4.9 eV, 7.0 at 6.2 eV and 5.0 at 8.4 eV.", "Sunlight (AM1.5G) offers 2.2 mA/cm² above the band gap of 2.94 eV, of which a film 500 nm thick on a mirror, with no reflection at its front, absorbs 0.5 by direct transitions. With only the radiative loss of a perfect absorber with that gap, a film's efficiency would be 1.2%. That is as uncertain as the absorption near the edge.", "The shift exceeds the gap that it corrects, so the strength of the absorption near the edge is uncertain. Where that absorption is strong, the index is uncertain too, even at long wavelengths. In a magnet one shift for all transitions is crude, and those within an ion's own shell, which colour many such crystals, are missing. Its magnetic order, with its orbitals, has less symmetry than the given structure, and so adds to any difference between polarisations. Domains, or warmth, would average that part out. With Pu, spin–orbit coupling could lower the edge by anything from almost nothing to about 1.2 eV, and no value from this spectrum is corrected for that. If p, d or f levels of Pu and Sb form a band edge, spin–orbit coupling mixes them, which can brighten a weak or forbidden transition, though not one that parity forbids. r²SCAN+rVV10 misplaces the f levels of Pu, so the transitions from or to them are unreliable.", "The order of its spins splits polarisations that the given structure makes alike, so the spread of the onsets is unsure, and the birefringence may owe something to that order.", "The remaining notes are on the crystal's structure and ground state.", "The ground state's moments on plutonium are the spins alone, without the orbital moments that spin–orbit coupling brings. The real moments on plutonium, and their order, may be quite different, or they may vanish.", "The magnetic order is undecided, since the lowest states are too close to rank with confidence.", "A distortion to a lower symmetry strains the crystal by up to 0.5%, which is averaged out in the structure that is given."]}, "run_times": {"this_property": ["HSE06 single point with band energies, 2 runs (8 atoms, 48 k-points, bands at 4 k-points, spin-polarised): 4.7 to 6.3 min each on 16 vCPUs (Intel Xeon).", "PBEsol+U single point, 2 runs (8 atoms, 12 k-points, spin-polarised): 6 to 25 s each on 4 vCPUs (Intel Xeon).", "PBEsol+U search for the lowest filling of the orbitals (8 atoms, 12 k-points, spin-polarised, light settings): 88 s on 4 vCPUs (Intel Xeon).", "r²SCAN+rVV10 single point with independent-particle optics, 2 runs (8 atoms, 180 k-points, spin-polarised): 2.1 min (1 k-point for the optics, 25 empty bands) and 6.8 min (53 empty bands, k·p interpolation between the k-points) on 16 vCPUs (Intel Xeon).", "Together these used 5.4 vCPU-hours."]}}